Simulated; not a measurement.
{"formula": "C13H15Cl4NO4", "space_group": "P2_1", "property": "spin–orbit splittings at the band edges", "method": {"name": "r²SCAN with spin–orbit coupling", "program": "dft", "known_error": "In our tests on 11 semiconductors with no atom heavier than tellurium, r²SCAN's split-off energies were typically 5% under the measured ones (in Carrier and Wei, arXiv:cond-mat/0403409), while its gaps are usually too narrow, and its spin splittings have had only one test against measurement (Sakano et al., arXiv:1205.3005)."}, "notes": ["The bands, and so the gap, were made self-consistent with spin–orbit coupling, with no atom moved.", "Coordinates of k are in the reciprocal axes of the conventional cell.", "The remaining notes are on the crystal's structure and ground state.", "In a crystal of molecules, the gap in r²SCAN+rVV10 was typically 35 to 45% narrower than by G₀W₀ in our tests."], "structure": {"cell": {"a": 8.811, "b": 6.351, "c": 14.279, "beta": 93.1}, "sites": [["C", "2a", 0.0026, -0.0169, 0.3001], ["C", "2a", 0.0303, 0.3385, 0.6301], ["C", "2a", 0.072, 0.7778, 0.8131], ["C", "2a", 0.1043, 0.6311, 0.7323], ["C", "2a", 0.1714, 0.3461, 0.5901], ["C", "2a", 0.244, 0.6415, 0.6905], ["C", "2a", 0.254, 0.259, 0.9738], ["C", "2a", 0.277, 0.5, 0.6195], ["C", "2a", 0.2812, 0.4281, 0.0485], ["C", "2a", 0.2847, 0.0405, 0.0138], ["C", "2a", 0.3471, 0.2972, 0.8888], ["C", "2a", 0.363, 0.7897, 0.7304], ["C", "2a", 0.4479, 0.5331, 0.3035], ["H", "2a", 0.0222, 0.2499, 0.9973], ["H", "2a", 0.0661, 0.1524, 0.8898], ["H", "2a", 0.0665, 0.4175, 0.9112], ["H", "2a", 0.2065, 0.0035, 0.0682], ["H", "2a", 0.208, 0.4032, 0.107], ["H", "2a", 0.2592, 0.5845, 0.019], ["H", "2a", 0.2753, 0.9213, 0.9588], ["H", "2a", 0.3085, 0.1931, 0.8315], ["H", "2a", 0.3392, 0.4607, 0.8658], ["H", "2a", 0.3566, 0.4242, 0.2824], ["H", "2a", 0.3989, 0.4205, 0.0762], ["H", "2a", 0.3999, 0.0374, 0.0458], ["H", "2a", 0.4188, 0.624, 0.3642], ["H", "2a", 0.466, 0.2614, 0.9072], ["H", "2a", 0.4717, 0.6358, 0.2451], ["O", "2a", 0.0506, 0.6879, 0.8901], ["O", "2a", 0.0709, 0.9703, 0.7971], ["O", "2a", 0.4179, 0.9155, 0.6663], ["O", "2a", 0.4056, 0.7882, 0.8125], ["N", "2a", 0.0886, 0.2694, 0.9402], ["Cl", "2a", 0.1008, 0.6553, 0.4073], ["Cl", "2a", 0.1817, -0.0178, 0.2566], ["Cl", "2a", 0.2109, 0.1734, 0.5027], ["Cl", "2a", 0.4493, 0.5085, 0.5682]], "relaxed_in": "r²SCAN+rVV10", "starting_structure": "a measured one from the Crystallography Open Database"}, "values": {"r²SCAN_gap_without_the_coupling_eV": 3.73, "r²SCAN_gap_with_the_coupling_eV": 3.73, "valence_top_at": "Γ", "conduction_bottom_at": "near k = (0.17, 0.42, −0.5)", "valence_spin_splitting_meV": 0, "valence_spin_splitting_coefficient_α_eV_Å": "under 0.05", "conduction_spin_splitting_meV": 0}, "ground_state": {"method": "r²SCAN+rVV10", "program": "dft", "energy_above_hull_meV_per_atom": 245, "magnetic_order": "none"}, "notes_on_the_results": {"notes": ["Without the coupling, neither edge is a threefold level that lies clear of the other bands, so no split-off energy is given.", "Spins at the valence edge: the band's two branches lie within 1 meV of each other. Near Γ they have no splitting that is linear in k, or one with a coefficient under 0.05 eV Å.", "Spins at the conduction edge: the band's two branches lie within 1 meV of each other. The edge lies 0.145 Å⁻¹ from the zone-boundary point k = (0, 0.5, 0.5), where time reversal makes them meet, and 5.6 meV lower than the band there. That is more than the splitting, so the edge has been moved by something else, and no linear coefficient describes it.", "The remaining notes are on the crystal's structure and ground state.", "Its volume ends 7% smaller than in the measured structure from which it began. The calculation leaves out thermal and zero-point expansion."]}, "run_times": {"this_property": ["r²SCAN single point, 2 runs (74 atoms): 9 s (12 k-points) and 44 s (48 k-points) on 16 vCPUs.", "r²SCAN single point with band energies, 2 runs (74 atoms, 12 k-points): 36 s (bands at 27 k-points) and 70 s (bands at 42 k-points) on 16 vCPUs.", "r²SCAN+SOC single point with band energies (74 atoms, 12 k-points, with a search for the band edges over many further k-points): 2.7 min on 16 vCPUs (AMD EPYC).", "Together these used 86 vCPU-minutes."]}}